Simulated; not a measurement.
{"formula": "Rb2SrSnO4", "space_group": "I-4", "property": "band gap", "method": {"name": "HSE06, without phonons or spin–orbit coupling, but for the values that name the coupling", "program": "dft", "known_error": "In our tests on crystals other than halides to which it gave 4 to 6 eV, HSE06 missed 14 measured band gaps by 0.4 eV on average, nearly always too narrow, and 28 edges of absorption by as much, either way."}, "notes": ["HSE06's band edges were sought on its k-mesh, at points where the ground state's bands lie at or near their edges, and where its own levels pointed to a narrower gap. So a place that symmetry doesn't fix is usually taken from those bands, and is only rough.", "The change that spin–orbit coupling makes to the gap is from HSE06 made self-consistent with it.", "Coordinates of k are in the reciprocal axes of the conventional cell."], "values": {"band_gap_eV": 4.1, "gap_type": "indirect", "valence_top_at": "near k = (0.55, 0.03, 0)", "conduction_bottom_at": "Γ", "least_direct_gap_eV": 4.15, "least_direct_gap_at": "Γ", "band_gap_with_spin_orbit_eV": 4.1, "least_direct_gap_with_spin_orbit_eV": 4.13}, "structure": {"cell": {"a": 6.339, "c": 8.61}, "sites": [["Rb", "2a", 0, 0, 0], ["Rb", "2c", 0, 0.5, 0.25], ["Sr", "2b", 0, 0, 0.5], ["Sn", "2d", 0, 0.5, 0.75], ["O", "8g", 0.1595, 0.2869, 0.6325]], "relaxed_in": "r²SCAN", "starting_structure": "a calculated one from the Alexandria database"}, "ground_state": {"method": "r²SCAN", "program": "dft", "energy_above_hull_meV_per_atom": 68, "band_gap_eV": 3.09, "band_gap_with_spin_orbit_eV": 3.09, "magnetic_order": "none"}, "run_times": {"this_property": ["HSE06 single point with band energies, 2 runs (8 atoms, 3×3×3 k-mesh): 16 s (bands at 5 k-points) and 16 s (bands at 1 k-point) on 16 vCPUs (Intel Xeon).", "HSE06+SOC single point with band energies (8 atoms, 3×3×3 k-mesh, bands at 1 k-point): 65 s on 16 vCPUs (Intel Xeon).", "Together these used 26 vCPU-minutes."]}}